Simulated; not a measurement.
{"formula": "TlAg2AuF8", "space_group": "P-1", "property": "band gap", "method": {"name": "HSE06, without phonons or spin–orbit coupling, but for the values that name the coupling", "program": "dft", "known_error": "In our one test on a compound with trivalent Cu, Ag or Au, the mixed-valent AgO, HSE06's gap was a few tenths of an eV narrower than the measured one, though it often overstates other metals' gaps between d levels."}, "notes": ["The change that spin–orbit coupling makes to the gap is from HSE06 made self-consistent with it.", "In our tests on five halides of Tl or Pb, HSE06's gap with the coupling was 0.4 to 1.0 eV narrower than the measured one."], "caution": "The crystal's structure or ground state is in some doubt; see the notes after the results.", "values": {"band_gap_eV": 2.35, "gap_type": "direct", "valence_top_at": "Γ", "conduction_bottom_at": "Γ", "least_direct_gap_eV": 2.35, "band_gap_with_spin_orbit_eV": 2.3, "least_direct_gap_with_spin_orbit_eV": 2.3}, "structure": {"cell": {"a": 3.62, "b": 5.225, "c": 9.548, "alpha": 91.6, "beta": 96.88, "gamma": 88.64}, "sites": [["Tl", "1a", 0, 0, 0], ["Ag", "2i", 0.4112, 0.506, 0.7202], ["Au", "1b", 0, 0, 0.5], ["F", "2i", -0.0462, 0.7012, 0.8468], ["F", "2i", 0.1096, 0.8223, 0.3278], ["F", "2i", 0.2699, 0.3008, 0.458], ["F", "2i", 0.4653, 0.187, 0.9054]], "relaxed_in": "r²SCAN", "starting_structure": "a calculated one from the Alexandria database"}, "ground_state": {"method": "r²SCAN", "program": "dft", "energy_above_hull_meV_per_atom": 32, "band_gap_eV": 1.03, "band_gap_with_spin_orbit_eV": 0.99, "magnetic_order": "none"}, "notes_on_the_results": {"notes": ["In hindsight, the test on AgO probably shows no error of HSE06's.", "The remaining notes are on the crystal's structure and ground state.", "The crystal's relaxation moved far from the starting structure."]}, "run_times": {"this_property": ["HSE06 single point with band energies, 2 runs (12 atoms): 16 s (24 k-points, bands at 1 k-point) and 42 s (96 k-points, bands at 6 k-points) on 16 vCPUs (Intel Xeon).", "HSE06+SOC single point with band energies (12 atoms, 24 k-points, bands at 1 k-point): 96 s on 16 vCPUs (Intel Xeon).", "Together these used 41 vCPU-minutes."]}}